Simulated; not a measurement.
{"formula": "Rb3CdFe2F9", "space_group": "C2", "property": "relaxed structure and formation energy", "method": {"name": "r²SCAN+U (U = 2.5 eV on Fe)", "program": "dft", "known_error": "On oxides and halides with a U in our tests, it missed measured formation enthalpies by 0.03 eV per atom and volumes by 1% on average. Its competing phases and elements may have used any of our builds. Put on one zero, their energies agreed within 0.13 meV per atom in nine of ten, but about one magnetic run in fifty ended in another state."}, "notes": ["A learned potential took the relaxation's first steps, and DFT finished it. No distortion of lower symmetry was looked for, except any that an order of spins or orbitals brings, so the crystal may be unstable against one.", "The hull is built from a list of measured and predicted phases of these elements, in the same method. Most of those were relaxed by a learned potential and then loosely by DFT, which in a few left the potential's cell as it was.", "The energies of the metals with a U, and of O₂, F₂ and Cl₂, each have a shift that is fitted to measured formation enthalpies.", "In our tests on fluorides of Cr and Co, the method favoured the metal's higher valence by about 0.2 eV per metal atom, which bears on the energy above the hull.", "A label such as Rb1 counts that element's sites, in the structure's order.", "The formation energy is relative to bcc Rb, hcp Cd, Fe's fitted energy and F₂'s fitted energy.", "Our list of phases has no other structure of this formula, so none was compared.", "In our tests on five chlorides and bromides, the gap in r²SCAN with a U was up to 1.5 eV too narrow. We have tested no fluoride, whose gap may be several eV too narrow.", "r²SCAN+U can choose the wrong magnetic order, or give one to a crystal that really has none.", "With a U, an order of the d orbitals can distort a crystal far more than it really does."], "caution": "Some of these results are doubtful; see the notes after them.", "values": {"formation_energy_eV_per_atom": -2.765, "energy_above_hull_meV_per_atom": 1, "band_gap_eV": 2.48, "gap_is_direct": false, "least_direct_gap_eV": 2.51, "density_g_per_cm3": 4.69, "volume_Å3_per_atom": 15.38, "magnetic_order": "antiferromagnetic", "kind_of_order_is_decided_in_this_method": true, "net_moment_μB_per_formula_unit": 0.0, "dimensions_of_bonding": 3, "is_polar": true, "nearest_neighbours_Å": {"Fe–F": 2.01, "Cd–F": 2.2, "Rb–F": 2.96}, "neighbours": {"Rb1 and Rb2": "12 F at 2.96 to 3.07 Å [RbF₁₂ cuboctahedron]", "Cd": "6 F (2 at 2.20, 2 at 2.21 and 2 at 2.24 Å) [CdF₆ octahedron]", "Fe": "6 F at 2.01 to 2.15 Å [FeF₆ octahedron]", "F1 and F5": "2 Fe at 2.01 to 2.15 Å (177 to 178° apart) and 4 Rb at 2.96 to 3.07 Å", "F2, F3 and F4": "1 Fe at 2.02 to 2.11 Å, 1 Cd at 2.20 to 2.24 Å (Fe–F–Cd 179°) and 4 Rb at 2.96 to 3.04 Å"}, "shortest_distances_of_other_pairs_Å": {"Rb–Fe": 3.62, "Rb–Cd": 3.67}, "lowest_mixture_of_other_formulas": [{"formula": "RbFeF3", "space_group": "I4/mcm", "share_of_atoms": 0.667, "formation_energy_eV_per_atom": -2.786, "structure_is_by_analogy": true}, {"formula": "RbCdF3", "space_group": "Pm-3m", "share_of_atoms": 0.333, "formation_energy_eV_per_atom": -2.724, "structure_is_from": "the Materials Project"}], "energy_above_that_mixture_meV_per_atom": 1}, "structure": {"cell": {"a": 10.463, "b": 5.99, "c": 7.364, "beta": 90.65}, "sites": [["Rb", "2a", 0, 0, 0], ["Rb", "4c", 0.1659, 0.4927, 0.3326], ["Cd", "2b", 0, 0.9913, 0.5], ["Fe", "4c", 0.1672, 0.496, 0.8417], ["F", "2a", 0, 0.5024, 0], ["F", "4c", 0.0867, 0.2482, 0.6758], ["F", "4c", 0.0889, 0.7293, 0.6772], ["F", "4c", 0.1701, 0.9913, 0.325], ["F", "4c", 0.2483, 0.26, 0.9997]], "relaxed_in": "r²SCAN+U (U = 2.5 eV on Fe)", "before_relaxation": {"source": "a calculated one from the Alexandria database", "space_group": "P-3m1", "cell": {"a": 6.152, "c": 7.385}, "sites": [["Rb", "1a", 0, 0, 0], ["Rb", "2d", "1/3", "2/3", 0.3325], ["Cd", "1b", 0, 0, 0.5], ["Fe", "2d", "1/3", "2/3", 0.8426], ["F", "3e", 0.5, 0, 0], ["F", "6i", 0.1717, 0.8283, 0.6789]]}}, "notes_on_the_results": {"notes": ["The crystal's relaxation began in space group P-3m1 with 15 atoms in the primitive cell, and didn't keep that symmetry.", "Through its 6 F, Cd shares corners with 6 Fe. Through its 6 F, Fe shares corners with 3 Cd and 3 Fe (Fe–F–Fe 177 to 178°). That count leaves out Rb.", "Occupations of the d shells' natural orbitals, out of 1 for each spin, with U = 2.5 eV on Fe: Fe, majority 1.00 × 3, 0.99 × 2 and minority 1.00, 0.10, 0.06, 0.03 × 2.", "The electrons with a U may settle in several states, and this is the lowest that a search found in this cell. The orbitals with a U have less symmetry than the starting structure, and the atoms were free to follow.", "The band gap is indirect, from the zone-boundary point k = (0.5, 0.5, −0.5) to Γ. The least direct gap lies at Γ. Here k is in the reciprocal axes of the conventional cell."]}, "run_times": {"relaxation_and_ground_state": ["The learned potential PET-OMat, first guess at the structure, which DFT may not use (15 atoms): 7 s on 4 vCPUs (AMD EPYC).", "r²SCAN+U single point (15 atoms, 36 k-points, spin-polarised): 44 s on 4 vCPUs (Intel Xeon).", "r²SCAN+U search for the lowest filling of the orbitals, 3 runs (15 atoms, spin-polarised, light settings): from 3.3 min (16 k-points) to 8.4 min (18 k-points) on 4 vCPUs (Intel Xeon), summing to 16 min.", "r²SCAN+U single point, 11 runs (15 atoms): from 19 s (36 k-points, light settings) to 72 s (36 k-points, spin-polarised) on 4 vCPUs (Intel Xeon), summing to 9.5 min.", "r²SCAN+U single point, 7 runs (30 atoms, spin-polarised, light settings): from 24 s (18 k-points) to 65 s (24 k-points) on 16 vCPUs (Intel Xeon), summing to 4.8 min.", "r²SCAN+U relaxation, 5 runs (15 atoms, spin-polarised): from 44 s (36 k-points, 10 steps) to 2.2 min (180 k-points, 5 steps) on 16 vCPUs (Intel Xeon), summing to 6.0 min.", "r²SCAN+U single point with band energies, 2 runs (15 atoms, 180 k-points, spin-polarised): 30 s (bands at 67 k-points) and 1.9 min (bands at 158 k-points) on 16 vCPUs.", "Together these used 5.3 vCPU-hours."]}}